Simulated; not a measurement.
{"formula": "C11H15N3O6S", "space_group": "P2_1", "property": "Bader charges", "method": {"name": "r²SCAN+rVV10, with Bader's analysis of the density", "program": "our DFT code", "known_error": "In our tests on over 100 crystals, our DFT code's and VASP's mean charges of an element differed by 0.01 e in the median, and by about 0.3 e at most, in perchlorates, where our DFT code's match a calculation with all the electrons."}, "notes": ["Sites are numbered by element in the order of the structure's list, and are given only where an element's atoms differ by 0.05 e or more.", "A Bader charge is not an oxidation state: in a salt it's usually smaller, and in an alloy it also counts how the atoms share the space.", "Our own script averages the atoms' charges, and gives any maximum of the density on a bond between two like atoms of a non-metal or metalloid to those atoms.", "The remaining notes are on the crystal's structure and ground state.", "In a crystal of molecules, the gap in r²SCAN+rVV10 was typically 35 to 45% narrower than by G₀W₀ in our tests."], "caution": "The crystal's structure or ground state is in some doubt; see the notes after the results.", "structure": {"cell": {"a": 5.277, "b": 7.062, "c": 17.137, "beta": 92.26}, "sites": [["C", "2a", 0.0337, -0.0226, 0.2354], ["C", "2a", 0.0345, 0.2858, 0.732], ["C", "2a", 0.1744, 0.6873, 0.538], ["C", "2a", 0.1935, 0.0899, 0.0475], ["C", "2a", 0.224, 0.2488, 0.2912], ["C", "2a", 0.2977, 0, 0.2038], ["C", "2a", 0.2876, 0.2838, 0.0744], ["C", "2a", 0.3462, 0.2144, 0.2125], ["C", "2a", 0.3567, 0.539, 0.5507], ["C", "2a", 0.4165, 0.878, 0.6344], ["C", "2a", 0.4453, 0.0647, 0.3982], ["H", "2a", -0.0112, 0.0764, 0.0526], ["H", "2a", 0.0538, 0.1846, 0.7803], ["H", "2a", 0.1102, 0.5167, 0.8093], ["H", "2a", 0.1211, 0.9727, 0.5637], ["H", "2a", 0.1448, 0.391, 0.2952], ["H", "2a", 0.22, 0.2979, 0.7065], ["H", "2a", 0.2068, 0.3904, 0.0351], ["H", "2a", 0.2224, 0.4615, 0.1638], ["H", "2a", 0.2819, 0.6593, 0.311], ["H", "2a", 0.2462, 0.0581, 0.9878], ["H", "2a", 0.3253, 0.4054, 0.5212], ["H", "2a", 0.3016, 0.9576, 0.3862], ["H", "2a", 0.4381, 0.9208, 0.2396], ["H", "2a", 0.4498, 0.7468, 0.7845], ["H", "2a", 0.4955, 0.2904, 0.0701], ["O", "2a", -0.019, 0.6782, 0.4955], ["O", "2a", 0.0305, 0.1156, 0.2979], ["O", "2a", 0.1316, 0.7233, 0.329], ["O", "2a", 0.2072, 0.7342, 0.097], ["O", "2a", 0.3903, 0.4153, 0.9047], ["O", "2a", 0.4371, 1.0214, 0.6754], ["N", "2a", 0.205, 0.3207, 0.1529], ["N", "2a", 0.2286, 0.8547, 0.5786], ["N", "2a", 0.4158, 0.2287, 0.3562], ["S", "2a", 0.3394, 0.9129, 0.1072]], "relaxed_in": "r²SCAN+rVV10", "starting_structure": "a measured one from the Crystallography Open Database"}, "values": {"mean_charges_e": {"C": 0.56, "H": 0.17, "O": -1.25, "N": -1.24, "S": 2.59}, "charges_of_unlike_sites_e": {"C1": 0.46, "C2": 0.56, "C3": 1.42, "C4": -0.17, "C5": 0.88, "C6": -0.17, "C7": 0.38, "C8": 0.39, "C9": 0.04, "C10": 1.97, "C11": 0.36, "H1": 0.11, "H2": 0.03, "H3": 0.07, "H4": 0.54, "H5": 0.1, "H6": 0.06, "H7": 0.08, "H8": 0.41, "H9": 0.61, "H10": 0.1, "H11": 0.13, "H12": 0.19, "H13": 0.07, "H14": 0.05, "H15": 0.01, "O1": -1.23, "O2": -1.1, "O3": -1.18, "O4": -1.38, "O5": -1.38, "O6": -1.25, "N1": -1.11, "N2": -1.32, "N3": -1.3}, "mean_basin_volumes_Å3": {"C": 7.4, "H": 5.4, "O": 16.9, "N": 12.9, "S": 6.8}}, "ground_state": {"method": "r²SCAN+rVV10", "program": "our DFT code", "energy_above_hull_meV_per_atom": 230, "magnetic_order": "none"}, "notes_on_the_results": {"notes": ["The basins leave out 3% of the cell, where the density is under 0.001 electrons per bohr³.", "The remaining notes are on the crystal's structure and ground state.", "The crystal's relaxation moved far from the starting structure."]}, "run_times": {"this_property": ["Our DFT code, r²SCAN+rVV10 single point with Bader charges (72 atoms, 70 k-points): 79 s on 16 vCPUs (Intel Xeon)."]}}